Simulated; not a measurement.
{"formula": "Rb", "space_group": "Im-3m", "property": "the elastic constants, and the bulk, shear and Young's moduli", "method": {"name": "small strains, starting from the crystal as relaxed in AM05", "program": "VASP 6.6.1", "run_in": "AM05", "as_run": ["VASP strained the relaxed crystal, in AM05."], "in_general": "The cell is strained slightly along each independent direction, its atoms are relaxed, and the elastic constants are read from the stresses, in the ground state's own method and magnetic order. The moduli are Hill's means for a dense polycrystal at 0 K. They say how a perfect crystal gives at first, and nothing of when it yields or breaks. Our DFT code, VASP or ABINIT gives the forces and stresses, and our own scripts fit the constants to them. Outside our DFT code they also relax the atoms, and they correct VASP's stress for its cutoff."}, "notes": ["VASP strained the relaxed crystal, in AM05."], "caution": "Some of these results are doubtful; see the notes after them.", "structure": {"cell": {"a": 5.675}, "sites": [["Rb", "2a", 0, 0, 0]], "relaxed_in": "AM05", "starting_structure": "a measured one from the Crystallography Open Database"}, "values": {"bulk_modulus_in_GPa": 3, "shear_modulus_in_GPa": 1, "Young's_modulus_in_GPa": 2}, "notes_on_the_results": {"notes": ["Elastic constants in GPa (atoms relaxed under strains of about 2%): C₁₁ = 3.0, C₁₂ = 2.5, C₄₄ = 2.0.", "A polycrystal, by Hill's mean: bulk modulus 2.7 GPa, shear modulus 0.9 GPa, Young's modulus 2.5 GPa, Poisson's ratio 0.34. The crystal is so anisotropic that the mean is only a rough guide, since Reuss's and Voigt's bounds put the shear modulus between 0.5 and 1.3 GPa."]}, "run_times": {"this_calculation": ["The learned potential PET-OMat, finite-difference Hessian to precondition DFT's relaxation, 2 runs (1 atom): 1 s each on 4 vCPUs (Intel Xeon).", "VASP, AM05 relaxation in a fixed cell for the elastic constants, 2 runs (1 atom, 17×17×17 k-mesh, 1 step): 41 to 63 s each on 16 vCPUs (AMD EPYC).", "Together these used 28 vCPU-minutes."]}}